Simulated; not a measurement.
{"formula": "CoMn2Ti2S8", "space_group": "C2/m", "property": "lattice thermal conductivity", "of": {"temperature_K": 300}, "method": {"name": "the phonons' Boltzmann equation with three-phonon, four-phonon and isotope scattering but none by electrons or spins, and wave-like tunnelling between branches, on forces from r²SCAN", "program": "The DFT code, phono3py 4.13 and FourPhonon 1.3, with our own scripts for the force constants", "known_error": "In our test on six metals, against the lattice's part in published calculations that have the electrons' scattering, three came within 15% and three were about 2 to 4 times too high, and four carbides and nitrides that we checked for their high values were 4 to 9 times too high."}, "notes": ["The crystal is taken as perfectly ordered, and any mixing of its elements on one kind of site, as in a solid solution, would usually lower the conductivity, and greatly if their masses differ widely.", "The conductivity is a mean over directions, for the perfect lattice as it is at 0 K, whether or not that survives to this temperature.", "The force constants were fitted to the forces in 108 randomly displaced supercells, without the long-range forces of Born charges, which need a gap.", "The forces are those of the ferromagnetic state that was calculated, at 0 K. Heat that the spins carry is left out, and so is their scattering of phonons. That scattering would lower the lattice's part, above all where the spins are disordered.", "In r²SCAN the crystal has no gap, or one of under 0.1 eV. Heat that electrons carry, which is most of a good metal's, is left out, and so is their scattering of phonons. In our test, InAs, InSb and black phosphorus, whose calculated gaps are under 0.1 eV, came within 13% of their measured conductivities. Cu, TiC and θ-TaN came within 15% of the lattice's part in published calculations that have that scattering, but W was 4 times as high. Al was about 2 to 3.5 times as high as published even without it. TiN, HfN, TaC and NbC, which were checked for their high values, were 4 to 9 times as high as published lattice parts.", "The strongest bonds set the cubic forces' share, which says little of a loosely held atom.", "The carriers' medians are weighted by the heat that each mode carries, and that of the free path needn't be the product of the other two. These medians follow whichever modes still carry the heat, so more scattering can raise them.", "The carriers' speed along a direction is only its part that way, and the figures that name no direction are of the mean.", "Branches are counted from the lowest at each wavevector.", "The phonons' mesh has 630 wavevectors, and a listed mode's share of the heat is that of all its equivalent wavevectors together. The modes nearest Γ also stand for the longer waves that the mesh misses, so their shares, and those of the lowest frequencies, depend on the mesh.", "Tunnelling between branches is in the conductivity, and is left out of the shares of the heat and of the medians.", "An element's sites are numbered in the order in which the structure lists them.", "The heat capacity and the diffusivity too are the vibrations' alone.", "The supercells' electrons are smeared by 0.2 eV, which weakens any anomaly that comes from the Fermi surface.", "Wavevectors q are in the reciprocal axes of the conventional cell.", "The remaining notes are on the crystal's structure and ground state.", "Without a U, r²SCAN can turn an insulating sulfide or selenide with moments into a metal, as r²SCAN did GaV₄S₈ in our tests, though most such metals had no gap in HSE06 either.", "r²SCAN can give a metal moments that are too large, or that the real one lacks, and can choose the wrong order."], "structure": {"cell": {"a": 11.128, "b": 6.912, "c": 8.027, "beta": 132.24}, "sites": [["Co", "2a", 0, 0, 0], ["Mn", "4h", 0, 0.2607, 0.5], ["Ti", "4i", 0.2623, 0, 0.0162], ["S", "4i", 0.0261, 0, 0.3254], ["S", "4i", 0.4578, 0, 0.6681], ["S", "8j", 0.2067, 0.2447, 0.17]], "relaxed_in": "r²SCAN", "starting_structure": "a calculated one, made by putting other elements into a structure from the Materials Project or the Crystallography Open Database and relaxing it with the learned potential PET-OMat"}, "values": {"conductivity_W_per_m_K": 2.6, "conductivity_by_axis_W_per_m_K": {"a": 1.8, "b": 3.9, "c": 2.2}, "principal_conductivities_W_per_m_K": [1.8, 2.2, 3.9], "isotopically_pure_conductivity_W_per_m_K": 2.6, "conductivity_in_100_nm_grains_W_per_m_K": 2.1, "conductivity_by_axis_within_one_100_nm_grain_W_per_m_K": {"a": 1.4, "b": 3.2, "c": 1.7}, "frequency_below_which_heat_is_carried_in_100_nm_grains_cm-1": {"50%": 71, "90%": 168}, "percent_of_heat_by_the_lowest_three_branches_in_100_nm_grains": 75, "lattice_thermal_diffusivity_mm2_per_s": 1.2, "isochoric_heat_capacity_MJ_per_m3_K": 2.13, "heat_carriers": {"median_free_path_nm": 18, "median_speed_km_per_s": 2.9, "median_lifetime_ps": 5.6, "percent_of_heat_capacity_that_carries_half_the_heat": 0.99}, "heat_carriers_along_the_best_direction": {"median_speed_km_per_s": 2.4, "median_lifetime_ps": 4.4, "percent_of_heat_capacity_that_carries_half_the_heat": 0.83}, "heat_carriers_along_the_worst_direction": {"median_speed_km_per_s": 2.1, "median_lifetime_ps": 6.7, "percent_of_heat_capacity_that_carries_half_the_heat": 0.42}, "frequency_below_which_heat_is_carried_cm-1": {"50%": 62, "90%": 143}, "percent_of_heat_by_frequency_cm-1": {"0 to 25": 10, "25 to 50": 29, "50 to 75": 25, "75 to 100": 16, "100 to 125": 7, "125 to 150": 4, "150 to 175": 2, "175 to 200": 1, "200 to 225": 2, "over 225": 5}, "percent_of_heat_by_branch": {"1": 22, "2": 28, "3": 29, "4": 3, "5": 2, "6": 1, "7 to 39": 14}, "modes_that_carry_the_most_heat": [{"branch": 3, "at": "q = (0, 1/9, 0)", "equivalent_wavevectors": 2, "frequency_cm-1": 33, "speed_km_per_s": 6.0, "lifetime_ps": 29, "percent_of_heat": 3.6}, {"branch": 3, "at": "q = (0, 1/9, 1/7)", "equivalent_wavevectors": 4, "frequency_cm-1": 54, "speed_km_per_s": 5.2, "lifetime_ps": 9.8, "percent_of_heat": 2.2}, {"branch": 2, "at": "q = (1/5, 1/9, −1/7)", "equivalent_wavevectors": 4, "frequency_cm-1": 26, "speed_km_per_s": 3.1, "lifetime_ps": 29, "percent_of_heat": 2.1}, {"branch": 3, "at": "q = (1/5, 1/9, −1/7)", "equivalent_wavevectors": 4, "frequency_cm-1": 46, "speed_km_per_s": 5.4, "lifetime_ps": 9.8, "percent_of_heat": 2.1}, {"branch": 3, "at": "q = (1/5, 0, −1/7)", "equivalent_wavevectors": 2, "frequency_cm-1": 32, "speed_km_per_s": 4.7, "lifetime_ps": 20, "percent_of_heat": 2.0}, {"branch": 3, "at": "q = (1/5, 1/9, 0)", "equivalent_wavevectors": 4, "frequency_cm-1": 49, "speed_km_per_s": 5.0, "lifetime_ps": 8.4, "percent_of_heat": 1.7}, {"branch": 2, "at": "q = (1/5, 0, 0)", "equivalent_wavevectors": 2, "frequency_cm-1": 25, "speed_km_per_s": 3.0, "lifetime_ps": 34, "percent_of_heat": 1.6}, {"branch": 3, "at": "q = (0, 0, 1/7)", "equivalent_wavevectors": 2, "frequency_cm-1": 44, "speed_km_per_s": 5.2, "lifetime_ps": 11, "percent_of_heat": 1.6}], "heat_capacity_weighted_anharmonic_linewidth_percent_of_frequency": 3.4, "cubic_forces_at_classical_thermal_displacements_percent_of_harmonic": 19, "four_phonon_percent_of_heat_carrying_phonons_scattering": 6, "tunnelling_percent_of_conductivity": 13}, "ground_state": {"method": "r²SCAN", "program": "dft", "energy_above_hull_meV_per_atom": 60, "magnetic_order": "ferromagnetic"}, "notes_on_the_results": {"notes": ["The direction of the lowest principal value lies 18° from a.", "The conductivity would be 6% higher without four-phonon scattering, and unchanged in the relaxation-time approximation.", "Our own correction for the longest sound waves, which phono3py's mesh samples poorly, gives 10% of the conductivity.", "The grains' walls are taken to scatter every phonon. The conductivity in grains includes 0.35 W/(m K) of tunnelling, which was calculated again with the walls' scattering added to the modes' widths. The values by axis within one grain include tunnelling.", "Tunnelling isn't calculated again for the mean values without four-phonon scattering and with one isotope of each element, but is held at 0.35 W/(m K).", "By the fitted force constants, the lowest optical mode at Γ is 93 cm⁻¹, moving the atoms mostly along b, with 74% of its kinetic energy on Ti, 12% on Mn and 12% on S; and the lowest mode of the waves that double the cell, at q = (0, 0, 1/2), is 53 cm⁻¹, moving the atoms mostly along b, with 68% of its kinetic energy on Ti, 21% on S (18% on S3) and 11% on Co. A mode can be low because its atoms are heavy, so these shares needn't show which atom is held most loosely. But a separate calculation by frozen waves gave 39 cm⁻¹ for the lowest mode of the waves that double the cell. So at least one of the two calculations is off there, and the conductivity may be too.", "A separate calculation of its harmonic spectrum, by frozen waves, found no imaginary mode at its own wavevectors."]}, "run_times": {"this_property": ["Drawing of randomly displaced supercells: 2 s on 4 vCPUs (AMD EPYC).", "r²SCAN single point, 112 runs (spin-polarised): from 32 s (39 atoms, 24 k-points) to 3.7 min (65 atoms, 60 k-points) on 16 vCPUs, summing to 2.2 h.", "phono3py and FourPhonon, phonon Boltzmann transport with three-phonon scattering and randomly sampled four-phonon processes, after a fit of force constants to given forces (13 atoms, 630 three-phonon q-points): 7.8 min on 16 vCPUs (AMD EPYC).", "Together these used 37 vCPU-hours."]}}